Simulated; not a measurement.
{"material": "amorphous Zr₀.₈Zn₀.₂O₁.₈ on GaN", "family": "amorphous insulators on GaN and silicon carbide", "design": {"channel": "GaN", "host": "Zr", "guest": "Zn", "share": 0.2, "nitrogen": 0}, "what": "one cell of amorphous Zr₀.₈Zn₀.₂O₁.₈", "formula": "Zn7Zr28O63", "method": "Quenched from the melt with the learned potential PET-MAD, which also gave the vibrations, and relaxed with its cell in r²SCAN (our DFT code). The gap with vibrations is from one snapshot, so its difference from the gap at rest is noisy. A gap is at Γ. It passes over one filled level for every 20 anions, and up to as many empty ones that are spread over fewer than ten atoms. The optical permittivity is from r²SCAN in VASP.", "check_against_measurements": {"summary": "Barriers for holes were compared with 18 photoemission values from three groups, mostly of simple oxides on GaN. A change of insulator within one group's values was 0.63 eV off, against 1.03 eV for predicting no change, but among the metal oxides alone it was hardly better than predicting no change. Barriers for electrons failed the same check (1.6 eV off, no better than no change), and oxynitrides, the interface's own dipole and the other properties are unchecked.", "properties": {"barrier for holes": {"bar": "missed, with an error in a change of 0.63 eV, where 0.5 was allowed and predicting no change gives 1.03", "least_change_taken_as_resolved": "0.65 eV"}}, "failed": {"barrier for electrons": "an error in a change of 1.63 eV, against a bar of 0.50 and 1.60 for predicting no change"}}, "known_limit": "Against 12 measured cases on GaN and SiC, ten of this method's conduction edges were within about 0.8 eV, as often high as low. MgO's was about 3 eV too low, and that of an oxide of Al and Ti 1.5 eV too high. So a change in the barrier for electrons between insulators was no better than predicting none.", "caveats": ["By our own rule, a cell is partly crystallised if its cations' strongest Bragg peak is over half a perfect crystal's. Glassy ones have 0.15 to 0.4 of it, and some lie between.", "The hybrid's gaps of these glasses can miss those of real films by about 2 eV either way. Silica's is 9.9 eV against a measured 8.9 (Afanas'ev and Stesmans, 2000), and MgO's barriers on GaN are 2.3 eV for holes and 0.1 for electrons, against a measured 1.2 and 2.8 (Supardan and colleagues, 2019)."], "quench_ps": 13.8, "partly_crystallised": false, "density_g_cm3": 4.963, "optical_permittivity_zz": 4.049, "gap_ev": {"r2scan": 4.247, "hse06": 5.38, "dielectric_dependent_pbe0": 6.119, "dielectric_dependent_pbe0_with_vibrations": 5.769}, "cations": {"Zn": {"anions_around": 4.429, "median_bond_angstrom": 2.001}, "Zr": {"anions_around": 6.429, "median_bond_angstrom": 2.135}}, "largest_force_left_ev_angstrom": 0.058, "structure_from_learned_potential": {"lattice_angstrom": [[11.031, 0.0, 0.0], [0.0, 11.031, 0.0], [0.0, 0.0, 11.031]], "sites_fractional": [["O", 0.2686, 0.4231, 0.8168], ["O", 0.2173, 0.4662, 0.5924], ["O", 0.4836, 0.8814, 0.983], ["O", 0.955, 0.7056, 0.9244], ["Zn", 0.7436, 0.063, 0.8423], ["Zr", 0.1152, 0.4714, 0.9415], ["O", 0.4718, 0.5765, 0.0909], ["Zr", 0.3316, 0.9789, 0.0481], ["Zr", 0.0234, 0.471, 0.5919], ["O", 0.4492, 0.5577, 0.8395], ["O", 0.226, 0.1147, 0.1131], ["Zr", 0.2073, 0.2797, 0.6894], ["O", 0.5919, 0.7288, 0.8753], ["O", 0.5686, 0.0723, 0.8772], ["O", 0.4364, 0.5541, 0.3772], ["Zn", 0.2761, 0.5187, 0.4239], ["O", 0.414, 0.3088, 0.2116], ["O", 0.2192, 0.9127, 0.5231], ["Zr", 0.037, 0.5518, 0.2658], ["Zr", 0.142, 0.0802, 0.4731], ["O", 0.3692, 0.7901, 0.7873], ["O", 0.2306, 0.6291, 0.9139], ["Zr", 0.5366, 0.6832, 0.4615], ["O", 0.8934, 0.4479, 0.2018], ["Zr", 0.2429, 0.9098, 0.7162], ["Zr", 0.1093, 0.7675, 0.0153], ["Zr", 0.7739, 0.7253, 0.9373], ["O", 0.4395, 0.6049, 0.6152], ["Zn", 0.9736, 0.2799, 0.3823], ["O", 0.6453, 0.3664, 0.1909], ["O", 0.2855, 0.8029, 0.0728], ["O", 0.7751, 0.645, 0.1035], ["O", 0.0543, 0.893, 0.122], ["Zn", 0.9546, 0.2265, 0.9408], ["Zr", 0.2899, 0.5982, 0.7243], ["Zr", 0.9657, 0.03, 0.2125], ["Zr", 0.6328, 0.96, 0.0961], ["O", 0.111, 0.8524, 0.8392], ["Zr", 0.7623, 0.7602, 0.2665], ["O", 0.7312, 0.545, 0.8835], ["O", 0.1756, 0.3536, 0.0669], ["Zr", 0.7671, 0.4897, 0.4481], ["Zr", 0.0739, 0.7847, 0.4668], ["Zr", 0.5336, 0.2406, 0.0854], ["Zr", 0.2346, 0.2688, 0.2241], ["O", 0.2927, 0.0274, 0.8757], ["O", 0.9376, 0.702, 0.3212], ["O", 0.4468, 0.8348, 0.421], ["O", 0.7009, 0.9739, 0.6963], ["O", 0.0558, 0.5397, 0.7668], ["O", 0.8075, 0.9293, 0.1989], ["O", 0.1945, 0.0958, 0.6594], ["O", 0.5797, 0.083, 0.4114], ["O", 0.0368, 0.9497, 0.3849], ["O", 0.4702, 0.0614, 0.1308], ["Zr", 0.7686, 0.8411, 0.603], ["Zn", 0.5009, 0.4824, 0.2336], ["O", 0.827, 0.2056, 0.8208], ["O", 0.7381, 0.9094, 0.9458], ["Zr", 0.6013, 0.6073, 0.7313], ["O", 0.6836, 0.5951, 0.5651], ["O", 0.9544, 0.1358, 0.0786], ["O", 0.9728, 0.6413, 0.562], ["O", 0.3928, 0.2622, 0.6991], ["O", 0.6073, 0.4123, 0.723], ["O", 0.0851, 0.5924, 0.0933], ["O", 0.6788, 0.1383, 0.148], ["O", 0.6724, 0.5983, 0.3333], ["O", 0.0913, 0.1726, 0.3093], ["O", 0.9074, 0.4058, 0.9525], ["O", 0.8574, 0.1525, 0.3464], ["O", 0.9509, 0.4488, 0.419], ["O", 0.9577, 0.8635, 0.6114], ["O", 0.102, 0.2712, 0.8436], ["O", 0.6234, 0.3409, 0.9509], ["O", 0.7095, 0.8135, 0.4344], ["Zr", 0.4619, 0.3736, 0.8346], ["Zr", 0.7732, 0.3766, 0.8001], ["O", 0.1603, 0.6503, 0.3828], ["O", 0.6039, 0.8135, 0.1874], ["O", 0.3967, 0.2496, 0.955], ["O", 0.8546, 0.4205, 0.6429], ["Zr", 0.0005, 0.7261, 0.7416], ["O", 0.1731, 0.42, 0.3098], ["Zr", 0.7681, 0.4606, 0.0783], ["Zr", 0.4179, 0.6943, 0.9798], ["Zr", 0.433, 0.0008, 0.4731], ["Zn", 0.2184, 0.2052, 0.9607], ["O", 0.3048, 0.1167, 0.4038], ["O", 0.1745, 0.7301, 0.6491], ["O", 0.0808, 0.2704, 0.5479], ["O", 0.4276, 0.9868, 0.6613], ["Zn", 0.4243, 0.1204, 0.7925], ["O", 0.8064, 0.7264, 0.7451], ["O", 0.5867, 0.7809, 0.6452], ["Zr", 0.6887, 0.1981, 0.3273], ["Zr", 0.5424, 0.8964, 0.7942], ["O", 0.6855, 0.3386, 0.4405]]}, "structure_after_r2scan": {"lattice_angstrom": [[10.991, -0.194, 0.024], [-0.194, 11.017, 0.005], [0.024, 0.005, 11.111]], "sites_fractional": [["O", 0.268, 0.4226, 0.8148], ["O", 0.2158, 0.4662, 0.5914], ["O", 0.4842, 0.8824, 0.9786], ["O", 0.9518, 0.6999, 0.9223], ["Zn", 0.7498, 0.0583, 0.8374], ["Zr", 0.113, 0.4696, 0.9399], ["O", 0.4677, 0.5785, 0.0916], ["Zr", 0.335, 0.9791, 0.0465], ["Zr", 0.0213, 0.4645, 0.594], ["O", 0.4501, 0.5599, 0.8402], ["O", 0.2252, 0.1085, 0.1126], ["Zr", 0.2065, 0.2774, 0.6907], ["O", 0.5938, 0.7304, 0.8726], ["O", 0.5736, 0.0693, 0.8748], ["O", 0.4246, 0.56, 0.3779], ["Zn", 0.2647, 0.5188, 0.4221], ["O", 0.4082, 0.3094, 0.2127], ["O", 0.2229, 0.9123, 0.5261], ["Zr", 0.0333, 0.5438, 0.2631], ["Zr", 0.1451, 0.0779, 0.4753], ["O", 0.3682, 0.7895, 0.7851], ["O", 0.2324, 0.627, 0.9161], ["Zr", 0.5322, 0.6841, 0.4646], ["O", 0.8845, 0.4421, 0.2028], ["Zr", 0.2428, 0.911, 0.7186], ["Zr", 0.1069, 0.7635, 0.0151], ["Zr", 0.7723, 0.7276, 0.9379], ["O", 0.4408, 0.6014, 0.6177], ["Zn", 0.9763, 0.2735, 0.3923], ["O", 0.6379, 0.3756, 0.1906], ["O", 0.2831, 0.8038, 0.0718], ["O", 0.7722, 0.6469, 0.1025], ["O", 0.0442, 0.881, 0.1248], ["Zn", 0.9531, 0.2267, 0.9451], ["Zr", 0.2896, 0.5994, 0.7257], ["Zr", 0.9725, 0.0285, 0.2134], ["Zr", 0.6379, 0.9682, 0.0914], ["O", 0.111, 0.8475, 0.8394], ["Zr", 0.7537, 0.7659, 0.2613], ["O", 0.7321, 0.546, 0.8846], ["O", 0.173, 0.3501, 0.0607], ["Zr", 0.7837, 0.5234, 0.4304], ["Zr", 0.0816, 0.7851, 0.4761], ["Zr", 0.531, 0.2453, 0.0913], ["Zr", 0.2298, 0.2702, 0.2157], ["O", 0.2935, 0.0273, 0.8754], ["O", 0.9027, 0.665, 0.3278], ["O", 0.4513, 0.8379, 0.4236], ["O", 0.7052, 0.9726, 0.6927], ["O", 0.0626, 0.5404, 0.7665], ["O", 0.8065, 0.9351, 0.1989], ["O", 0.1934, 0.0925, 0.6615], ["O", 0.582, 0.0984, 0.415], ["O", 0.0413, 0.9412, 0.3848], ["O", 0.4741, 0.0615, 0.1299], ["Zr", 0.7701, 0.84, 0.6001], ["Zn", 0.5035, 0.4945, 0.2385], ["O", 0.8273, 0.2064, 0.826], ["O", 0.7453, 0.9128, 0.9468], ["Zr", 0.6066, 0.6067, 0.7293], ["O", 0.6894, 0.601, 0.5605], ["O", 0.9644, 0.1333, 0.0797], ["O", 0.9685, 0.6346, 0.5643], ["O", 0.3912, 0.2614, 0.7051], ["O", 0.6056, 0.4133, 0.7262], ["O", 0.0802, 0.5885, 0.0906], ["O", 0.6808, 0.1489, 0.1497], ["O", 0.6539, 0.6067, 0.3281], ["O", 0.0955, 0.1686, 0.313], ["O", 0.9086, 0.4067, 0.953], ["O", 0.8602, 0.1479, 0.3457], ["O", 0.96, 0.4438, 0.4206], ["O", 0.9605, 0.8592, 0.6118], ["O", 0.101, 0.2639, 0.8424], ["O", 0.6243, 0.3427, 0.955], ["O", 0.7109, 0.8179, 0.4315], ["Zr", 0.4585, 0.3767, 0.8378], ["Zr", 0.77, 0.3739, 0.8058], ["O", 0.1486, 0.6529, 0.3769], ["O", 0.6018, 0.8172, 0.1764], ["O", 0.3962, 0.2485, 0.9584], ["O", 0.8602, 0.4132, 0.6562], ["Zr", 0.9972, 0.7198, 0.7418], ["O", 0.1697, 0.4201, 0.3015], ["Zr", 0.7643, 0.4629, 0.0762], ["Zr", 0.417, 0.6945, 0.9803], ["Zr", 0.4386, 0.0048, 0.476], ["Zn", 0.2156, 0.1969, 0.9583], ["O", 0.3092, 0.1144, 0.4116], ["O", 0.1743, 0.73, 0.6482], ["O", 0.081, 0.2633, 0.5496], ["O", 0.4304, 0.9892, 0.6626], ["Zn", 0.4319, 0.1213, 0.7938], ["O", 0.8036, 0.7271, 0.7454], ["O", 0.587, 0.7802, 0.6435], ["Zr", 0.6977, 0.2106, 0.3279], ["Zr", 0.5422, 0.8947, 0.7909], ["O", 0.715, 0.3597, 0.4259]]}, "run_times": ["r²SCAN and HSE06 on the channel's crystal in our DFT code (4 atoms): 11 s on 16 vCPUs (Intel Xeon).", "melt, quench and vibrations of the glass with PET-MAD, 6 runs (98 atoms): 1,277 to 1,939 s each on 4 vCPUs (AMD EPYC).", "r²SCAN relaxation of the glass in our DFT code, 6 runs (98 atoms): 162 to 649 s each on 16 vCPUs (Intel Xeon).", "levels of the glass in our DFT code, once with HSE06 and twice with dielectric-dependent PBE0, 6 runs (98 atoms): 333 to 477 s each on 16 vCPUs (Intel Xeon).", "melt and quench of the insulator on the channel with PET-MAD, 10 runs (289 atoms): 684 to 1,888 s each on 16 vCPUs (AMD EPYC, Intel Xeon).", "r²SCAN relaxation of the stack in our DFT code, 10 runs (379 atoms): 549 to 1,108 s each on 16 vCPUs (Intel Xeon)."]}